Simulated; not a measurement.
{"formula": "YF3", "space_group": "P-3c1", "property": "effective masses", "method": {"name": "r²SCAN without spin–orbit coupling or phonons, as the bare bands' conductivity masses, averaged over each edge's carriers at 300 K", "program": "The DFT code and BoltzTraP2 26.3.1"}, "notes": ["A carrier's mass is the harmonic mean over directions.", "The distance to the next band is the least at one k-point, among the states within 0.1 eV of the edge.", "The remaining notes are on the crystal's structure and ground state.", "A real form can lie above another if it is made at high pressure or temperature. DFT can also misrank two forms, as r²SCAN puts rutile above anatase, and hcp Co above bcc.", "The gap of a halide in r²SCAN is typically 25 to 35% too narrow, by our tests."], "caution": "Some of these results are doubtful; see the notes after them.", "structure": {"cell": {"a": 6.765, "c": 6.95}, "sites": [["Y", "6f", 0.3458, 0, 0.25], ["F", "2a", 0, 0, 0.25], ["F", "4d", "1/3", "2/3", 0.1822], ["F", "12g", 0.0675, 0.3742, 0.9211]], "relaxed_in": "r²SCAN", "starting_structure": "a calculated one from the Materials Project"}, "values": {"electron_mass_mₑ": 8.0, "electron_masses_by_direction_mₑ": {"in the ab plane": 14, "along c": 4.3}, "electron_density_of_states_mass_mₑ": 15, "effective_density_of_conduction_states_at_300_K_per_cm3": 1.5e+21, "conduction_bottom_at": "Γ", "distance_to_the_next_conduction_band_eV": 0.0, "hole_mass_mₑ": 4.1, "hole_masses_by_direction_mₑ": {"in the ab plane": 6.2, "along c": 2.5}, "hole_density_of_states_mass_mₑ": 3.9, "effective_density_of_valence_states_at_300_K_per_cm3": 1.9e+20, "valence_top_at": "Γ", "distance_to_the_next_valence_band_eV": 0.12}, "ground_state": {"method": "r²SCAN", "program": "dft", "energy_above_hull_meV_per_atom": 27, "magnetic_order": "none"}, "notes_on_the_results": {"notes": ["Two bands meet at the conduction bottom.", "The remaining notes are on the crystal's structure and ground state.", "The crystal lies 27 meV per atom above another structure of this formula, a measured one (COD 4124705) in space group Pnma."], "on_the_method": {"known_error": "We have no test on bands as narrow as its electrons' and holes', whose masses depend strongly on the functional, and whose real carriers often hop as small polarons."}}, "run_times": {"this_property": ["r²SCAN single point with band energies, 5 runs (24 atoms, 48 k-points): from 6 s (bands at 27 k-points) to 23 s (bands at 320 k-points) on 16 vCPUs (AMD EPYC), summing to 75 s.", "r²SCAN single point with band energies (24 atoms, 48 k-points, bands at 1 k-point): 9 s on 4 vCPUs (AMD EPYC).", "BoltzTraP2, band interpolation and Boltzmann transport (24 atoms, 14 bands, 263 irreducible k-points): 7 s on 4 vCPUs (AMD EPYC).", "Together these used 21 vCPU-minutes."]}}